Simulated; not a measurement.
{"formula": "Ba2CaAlSn2", "space_group": "Ibam", "property": "Mössbauer parameters", "of": {"nucleus": "119Sn"}, "method": {"name": "r²SCAN", "program": "dft", "known_error": "In our tests its isomer shifts missed 27 measured ones by 0.12 mm/s on average, and its splittings were typically a quarter off, and too large for tin(II)."}, "notes": ["The parameters are for atoms at rest. Velocities are for the γ ray of 23.87 keV. The splitting has the sign of eQVzz, for the excited level's tabulated quadrupole moment Q of −132 mb (Stone, IAEA, INDC(NDS)-0833, 2021).", "The isomer shift is against CaSnO₃ or SnO₂, from the density at the nucleus by a straight line that is fitted to the measured shifts of 27 sites. How well it ranks similar crystals hasn't been tested.", "Spin–orbit coupling is left out, which can move the gradients at and beside Sn. In our tests it moved some heavy elements' by next to nothing, and Bi's in Bi₂Se₃ by over half."], "structure": {"cell": {"a": 7.261, "b": 15.839, "c": 7.314}, "sites": [["Ba", "8j", 0.2301, 0.3309, 0], ["Ca", "4a", 0, 0, 0.25], ["Al", "4b", 0.5, 0, 0.25], ["Sn", "8j", 0.2269, 0.6022, 0]], "relaxed_in": "r²SCAN", "starting_structure": "a calculated one from the Alexandria database"}, "values": {"sites": {"Sn": {"isomer_shift_mm_per_s": 1.89, "quadrupole_splitting_mm_per_s": 1.32, "Vzz_1e21_V_per_m2": -15.3, "asymmetry": 0.52, "Vzz_axis": "at 86° to its shortest bond (to Al)"}}}, "ground_state": {"method": "r²SCAN", "program": "dft", "energy_above_hull_meV_per_atom": 107, "magnetic_order": "none"}, "notes_on_the_results": {"notes": ["By Löwdin's projections, Sn's valence shell holds 1.36 s and 3.21 p electrons, of which the p orbital along the axis of Vzz holds 1.22 electrons, and the two across it 1.00 each on average. These counts move charge from anions to cations, so they compare only between sites with like neighbours, and to about 0.03 electron. In our tests such counts followed large changes of a gradient, but not always those of about 10%. In a few test crystals an s electron was worth about +3.6 mm/s of shift, and a p electron −0.4."]}, "run_times": {"this_property": ["r²SCAN single point with electric field gradients, 2 runs (12 atoms): 5 s (200 k-points) and 13 s (480 k-points) on 16 vCPUs (AMD EPYC).", "r²SCAN single point (12 atoms, 200 k-points): 11 s on 16 vCPUs (AMD EPYC).", "Together these used 7.7 vCPU-minutes."]}}